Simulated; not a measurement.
{"formula": "Mg3BiN", "space_group": "Pm-3m", "property": "Seebeck coefficient against doping and temperature", "of": {"carriers": "electrons"}, "method": {"name": "Boltzmann equation at a constant relaxation time, on HSE06's bands with spin–orbit coupling, as our own script fitted them to its levels and r²SCAN's", "program": "The DFT code and BoltzTraP2 26.3.1", "known_error": "In our tests on 16 doped crystals with gaps under 1 eV in r²SCAN, it missed 66 measured coefficients by 20 μV/K in the median, and nine in ten by under 70."}, "notes": ["BoltzTraP2 interpolated the bands from 109 k-points that symmetry leaves distinct, and misses further points near the edges by about 1 meV.", "Each mass is that of one parabolic band with as many electrons and the same conductivity or Seebeck coefficient. Those are of the electrons alone, and count the undoped crystal's own among them.", "While one sign of carrier conducts, the coefficient depends on how the relaxation time changes with energy, and not on its length. The second set of values has scattering in proportion to the density of states, which in doped crystals missed measurements by more, nearly always falling short, and sometimes had the wrong sign.", "Doping only moves the Fermi level in the static crystal's bands, which is crude at 10²¹ per cm³. Phonon drag and polarons are left out, and whether the crystal can be so doped or so heated isn't calculated.", "The remaining notes are on the crystal's structure and ground state.", "Without spin–orbit coupling, the gap in r²SCAN of a compound of Pb, Bi or Po can be far wider than the real one, as it is in PbTe and Bi₂Te₃.", "With spin–orbit coupling a gap in r²SCAN is usually too narrow, so it needn't be nearer the real one than the gap without."], "caution": "Some of these results are doubtful; see the notes after them.", "values": {"net_doping_per_cm3": [1e+18, 1e+19, 1e+20, 1e+21], "seebeck_coefficient_microvolt_per_K": {"300 K": [-391, -202, -64, null], "600 K": [-485, -291, -124, null], "900 K": [-482, -353, -178, null]}, "seebeck_coefficient_with_scattering_by_density_of_states_microvolt_per_K": {"300 K": [-340, -157, -37, null], "600 K": [-429, -236, -72, null], "900 K": [-418, -284, -106, null]}, "conductivity_over_relaxation_time_1e18_per_ohm_m_s": {"300 K": [0.13, 1.3, 12, null], "600 K": [0.12, 1.2, 11, null], "900 K": [0.13, 1.1, 11, null]}, "undoped_seebeck_coefficient_microvolt_per_K": {"600 K": -66, "900 K": -84}, "undoped_seebeck_coefficient_with_scattering_by_density_of_states_microvolt_per_K": {"600 K": -55, "900 K": -74}, "undoped_conductivity_over_relaxation_time_1e18_per_ohm_m_s": {"600 K": 0.0023, "900 K": 0.055}, "undoped_carriers_of_each_sign_per_cm3": {"600 K": 1e+16, "900 K": 2.7e+17}, "fermi_level_above_the_conduction_band_bottom_eV": {"300 K": [-0.05, 0.02, 0.16, null], "600 K": [-0.16, -0.04, 0.14, null], "900 K": [-0.29, -0.11, 0.11, null]}, "conductivity_mass_in_electron_masses": {"300 K": [0.22, 0.22, 0.24, null], "600 K": [0.23, 0.23, 0.25, null], "900 K": [0.25, 0.25, 0.26, null]}, "seebeck_mass_in_electron_masses": {"300 K": [0.45, 0.45, 0.47, null], "600 K": [0.47, 0.47, 0.51, null], "900 K": [0.52, 0.52, 0.57, null]}, "highest_power_factor_over_relaxation_time_1e10_W_per_m_K2_s": {"300 K": 7.7, "600 K": 28, "900 K": 58}, "doping_at_that_power_factor_per_cm3": {"300 K": 8e+20, "600 K": 9e+20, "900 K": 1e+21}, "seebeck_coefficient_at_that_power_factor_microvolt_per_K": {"300 K": -32, "600 K": -59, "900 K": -81}, "with_a_coefficient_of_at_least_100_microvolt_per_K": {"highest_power_factor_over_relaxation_time_1e10_W_per_m_K2_s": {"300 K": 5.8, "600 K": 18, "900 K": 54}, "doping_at_that_power_factor_per_cm3": {"300 K": 3e+19, "600 K": 2e+20, "900 K": 6e+20}, "seebeck_coefficient_at_that_power_factor_microvolt_per_K": {"300 K": -134, "600 K": -101, "900 K": -100}}, "gap_of_these_bands_eV": 0.8}, "structure": {"cell": {"a": 4.396}, "sites": [["Mg", "3c", 0, 0.5, 0.5], ["Bi", "1a", 0, 0, 0], ["N", "1b", 0.5, 0.5, 0.5]], "relaxed_in": "r²SCAN", "starting_structure": "a calculated one from the Open Quantum Materials Database"}, "ground_state": {"method": "r²SCAN", "program": "dft", "energy_above_hull_meV_per_atom": 0, "magnetic_order": "none"}, "notes_on_the_results": {"notes": ["The bands are r²SCAN's, corrected by a fit to HSE06's own levels at 46 k-points. Near the edges the fit misses a point that is left out of it by about 1 meV, on average.", "The bands have a gap of 0.80 eV, against a gap of 0.71 eV in r²SCAN with spin–orbit coupling.", "Within 0.3 eV of their bottom, the conduction bands have minima at M (3 valleys). Valleys with a barrier of under 15 meV between them count as one.", "The undoped crystal's own electrons and holes change the coefficient by 10 μV/K or more up to 10¹⁸ per cm³ at 900 K, and the second set's often at heavier doping and lower temperature too. Those values hang on the gap, and on giving electrons and holes the same relaxation time.", "The undoped values hang on the gap, and the coefficient above all on the assumption that electrons and holes have the same relaxation time. At 600 K they hold only for a perfect crystal, since a real one's defects can outnumber so few carriers. At 300 K the gap is too wide for the sums to give them.", "A null Seebeck coefficient at one doping is where the Fermi level would lie over 0.5 eV beyond the gap, which wasn't calculated.", "The highest power factor is sought among the dopings of 10¹⁷ to 10²¹ per cm³ that give the coefficient the carriers' own sign, and leave the Fermi level within 0.5 eV of the gap. At 600 and 900 K it is still rising at one of those limits. At 300, 600 and 900 K its coefficient is under 100 μV/K in size, so the carriers' own conduction of heat would leave a poor thermoelectric."]}, "run_times": {"this_property": ["r²SCAN+SOC single point with band energies, 5 runs (5 atoms, 108 k-points): from 8 s (bands at 28 k-points) to 25 s (bands at 53 k-points) on 4 vCPUs, summing to 59 s.", "Gaussian-process model of a hybrid's correction to the bands, 3 runs: 1 to 2 s each on 4 vCPUs (Intel Xeon), summing to 5 s.", "HSE06+SOC single point with band energies, 2 runs (5 atoms, 5×5×5 k-mesh, light settings): 29 s (bands at 16 k-points) and 34 s (bands at 20 k-points) on 16 vCPUs (AMD EPYC).", "BoltzTraP2, band interpolation and Boltzmann transport (5 atoms, 5 bands, 109 irreducible k-points): 11 s on 4 vCPUs (Intel Xeon).", "BoltzTraP2, band interpolation and search for valleys (5 atoms, 5 bands, 109 irreducible k-points): 11 s on 4 vCPUs (Intel Xeon).", "Together these used 23 vCPU-minutes."]}}